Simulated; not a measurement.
{"formula": "Sr2MnN3", "space_group": "P-1", "property": "refractive index and optical absorption", "method": {"name": "r²SCAN by independent particles, moved to HSE06's gap, without excitons, local fields, phonons or spin–orbit coupling", "program": "dft", "known_error": "We have no test on magnets, and in our tests on 54 other crystals with direct gaps over 1.2 eV, it missed the refractive index measured below the gap by 3% on average."}, "notes": ["HSE06 can hold up moments and open a false gap in a compound that is really a metal, as many with one d electron or a mixed valence are.", "The onsets share the error of HSE06's gap. In our tests on 44 magnetic insulators of 3d metals, HSE06 missed the measured gap, mostly an edge of absorption, by 0.7 eV on average, and was usually too wide.", "Coordinates of k are in the reciprocal axes of the conventional cell.", "The remaining notes are on the crystal's structure and ground state.", "r²SCAN can choose the wrong magnetic order, or give one to a crystal that really has none."], "caution": "Some of these results are doubtful; see the notes after them.", "values": {"refractive_index_at_long_wavelengths": 2.6, "electronic_permittivity": 6.78, "refractive_index_at_589_nm": 2.95, "refractive_index_at_589_nm_by_polarisation": {"at 9° from a": 2.47, "at 42° from b": 3.11, "at 50° from c": 3.23}, "birefringence_at_long_wavelengths": 0.487, "birefringence_at_589_nm": 0.76, "abbe_number": null, "onset_of_direct_absorption_at_1_per_μm_eV": 1.75, "onset_above_band_gap_eV": 0.01, "onset_of_direct_absorption_at_10_per_μm_eV": 2.11, "direct_absorption_at_589_nm_per_μm": 9.8, "efficiency_of_an_ideal_solar_cell_0.5_μm_thick_by_direct_absorption_percent": 28.0}, "structure": {"cell": {"a": 5.662, "b": 5.952, "c": 6.641, "alpha": 73.13, "beta": 68.42, "gamma": 64.2}, "sites": [["Sr", "2i", 0.0807, 0.1885, 0.1619], ["Sr", "2i", 0.3418, 0.5566, 0.301], ["Mn", "2i", 0.3632, 0.0587, 0.6805], ["N", "2i", 0.1488, 0.3604, 0.7368], ["N", "2i", 0.3054, 0.9285, 0.4904], ["N", "2i", 0.3846, 0.8373, 0.9109]], "relaxed_in": "r²SCAN", "starting_structure": "a guess, made by putting other elements into another crystal's structure, and relaxing or resizing it with learned potentials"}, "ground_state": {"method": "r²SCAN", "program": "dft", "energy_above_hull_meV_per_atom": 0, "magnetic_order": "antiferromagnetic"}, "notes_on_the_results": {"notes": ["Every transition is moved up by 1.14 eV, which makes the least direct gap 1.75 eV, as in HSE06. That is also its band gap, to within 0.02 eV.", "The transition across r²SCAN's least direct gap, at a point near k = (0.02, 0.51, 0.08), is weak: its Kane energy 2|p|²/m is 0.23 eV, as a mean over polarisations. No transition at that point up to 3.0 eV higher has a mean Kane energy of 1 eV.", "The polarisations' onsets lie close together: their spread, from where one reaches 1 per μm to where all do, is 0.03 eV.", "Up to 9 eV, the mean ε₂, smoothed, has peaks of 3.4 at 2.3 eV, 7.8 at 4.9 eV and 7.2 at 7.0 eV.", "Light of 589 nm lies above the direct gap, so the index there is the real part of a complex one, which we haven't tested and which can change fast with the wavelength. The mean index doesn't rise from 656 nm to 486, where it is 2.98 and 2.47, so it has no Abbe number.", "Sunlight (AM1.5G) offers 21.5 mA/cm² above the band gap of 1.74 eV, of which a film 500 nm thick on a mirror, with no reflection at its front, absorbs 21.2. With only the radiative loss of a perfect absorber with that gap, a film's efficiency would be 28.0%. That is as uncertain as the absorption near the edge.", "The shift exceeds the gap that it corrects, so the strength of the absorption near the edge is uncertain. Where that absorption is strong, the index is uncertain too, even at long wavelengths. In a magnet one shift for all transitions is crude, and those within an ion's own shell, which colour many such crystals, are missing.", "The remaining notes are on the crystal's structure and ground state.", "Without a U, the gap in r²SCAN of a compound with moments on an open d shell can be several times too narrow."]}, "run_times": {"this_property": ["HSE06 single point with band energies (12 atoms, 48 k-points, bands at 9 k-points, spin-polarised): 69 s on 16 vCPUs (AMD EPYC).", "r²SCAN single point with independent-particle optics, 2 runs (12 atoms, 224 k-points, spin-polarised): 74 s (1 k-point for the optics, 47 empty bands) and 8.6 min (69 empty bands) on 16 vCPUs (AMD EPYC).", "Together these used 2.9 vCPU-hours."]}}